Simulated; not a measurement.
{"formula": "Ba6CuAu3", "space_group": "P2_1/m", "property": "electric field gradients and quadrupole couplings", "method": {"name": "r²SCAN", "program": "dft", "known_error": "In our tests on 74 crystals, 83 quadrupole couplings of various elements lay typically 10% from the measured ones, and within 25% four times in five, though small ones can be far off."}, "notes": ["The gradients are for atoms at rest. Vzz is the tensor's principal value of largest size. A coupling is the size of eQVzz/h, for the isotope's tabulated quadrupole moment Q (Stone, IAEA, INDC(NDS)-0833, 2021). A site's number counts its element's sites in the structure's order. The gradients are calculated with harder PAW data than usual, which can change the gradients at elements other than Au by about a tenth.", "Spin–orbit coupling is left out, which can move the gradients at and beside Au. In our tests it moved some heavy elements' by next to nothing, and Bi's in Bi₂Se₃ by over half."], "structure": {"cell": {"a": 11.898, "b": 4.619, "c": 16.245, "beta": 111.45}, "sites": [["Ba", "2e", 0.0101, 0.25, 0.1122], ["Ba", "2e", 0.2566, 0.25, 0.8167], ["Ba", "2e", 0.3416, 0.25, 0.5989], ["Ba", "2e", 0.3447, 0.25, 0.3261], ["Ba", "2e", 0.625, 0.25, 0.9044], ["Ba", "2e", 0.9379, 0.25, 0.5903], ["Cu", "2e", 0.5873, 0.25, 0.2463], ["Au", "2e", 0.1788, 0.25, 0.9929], ["Au", "2e", 0.5874, 0.25, 0.5235], ["Au", "2e", 0.8306, 0.25, 0.3525]], "relaxed_in": "r²SCAN", "starting_structure": "a calculated one from the Alexandria database"}, "values": {"sites": {"Ba1": {"Vzz_1e21_V_per_m2": 2.82, "asymmetry": 0.4, "isotope": "137Ba", "quadrupole_coupling_size_MHz": 16.1, "highest_NQR_line_MHz": 8.26}, "Ba2": {"Vzz_1e21_V_per_m2": 9.35, "asymmetry": 0.22, "isotope": "137Ba", "quadrupole_coupling_size_MHz": 53.3, "highest_NQR_line_MHz": 26.9}, "Ba3": {"Vzz_1e21_V_per_m2": 9.3, "asymmetry": 0.17, "isotope": "137Ba", "quadrupole_coupling_size_MHz": 53.1, "highest_NQR_line_MHz": 26.7}, "Ba4": {"Vzz_1e21_V_per_m2": 4.63, "asymmetry": 0.77, "isotope": "137Ba", "quadrupole_coupling_size_MHz": 26.4, "highest_NQR_line_MHz": 14.5}, "Ba5": {"Vzz_1e21_V_per_m2": 5.46, "asymmetry": 0.49, "isotope": "137Ba", "quadrupole_coupling_size_MHz": 31.2, "highest_NQR_line_MHz": 16.2}, "Ba6": {"Vzz_1e21_V_per_m2": -3.53, "asymmetry": 0.35, "isotope": "137Ba", "quadrupole_coupling_size_MHz": 20.1, "highest_NQR_line_MHz": 10.3}, "Cu": {"Vzz_1e21_V_per_m2": -3.35, "asymmetry": 0.14, "isotope": "63Cu", "quadrupole_coupling_size_MHz": 17.8, "highest_NQR_line_MHz": 8.93}}}, "ground_state": {"method": "r²SCAN", "program": "dft", "energy_above_hull_meV_per_atom": 63, "magnetic_order": "none"}, "notes_on_the_results": {"notes": ["By Löwdin's projections, Au1's d orbitals hold 9.69 electrons, and dxy + dx²−y² − (dxz + dyz)/2 − dz² is 0.00, with z along the axis of Vzz; Au2's d orbitals hold 9.71 electrons, and dxy + dx²−y² − (dxz + dyz)/2 − dz² is +0.01, with z along the axis of Vzz; Au3's d orbitals hold 9.72 electrons, and dxy + dx²−y² − (dxz + dyz)/2 − dz² is 0.00, with z along the axis of Vzz. These counts move charge from anions to cations, so they compare only between sites with like neighbours, and to about 0.03 electron. A positive imbalance makes Vzz more positive, but uneven p orbitals, which aren't counted, often outweigh it.", "At Ba1, Ba2, Ba3, Ba4, Ba5, Ba6 and Cu, a coarser mesh of k-points may change the gradient by up to a quarter, or by 0.04 × 10²¹ V/m² where it is small."]}, "run_times": {"this_property": ["r²SCAN single point with electric field gradients, 2 runs (20 atoms, 800 eV cutoff): 83 s (126 k-points) and 3.9 min (240 k-points) on 16 vCPUs (AMD EPYC).", "r²SCAN single point (20 atoms, 126 k-points): 30 s on 16 vCPUs (AMD EPYC).", "Together these used 93 vCPU-minutes."]}}